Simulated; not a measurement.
{"formula": "CoTaTe2", "space_group": "P2_1/c", "property": "electric field gradients and quadrupole couplings", "method": {"name": "r²SCAN+rVV10", "program": "dft", "known_error": "In our tests on 74 crystals, none a known magnet or with a U, 83 quadrupole couplings lay typically 10% from the measured ones, but small ones can be far off, and in four salts with nearly degenerate d orbitals Fe's Mössbauer splittings were mostly 1.6 to 3 times too large."}, "notes": ["The gradients are for atoms at rest. Vzz is the tensor's principal value of largest size. A coupling is the size of eQVzz/h, for the isotope's tabulated quadrupole moment Q (Stone, IAEA, INDC(NDS)-0833, 2021). A site's number counts its element's sites in the structure's order.", "Spin–orbit coupling is left out, which can move the gradients at and beside Ta and Te. In our tests it moved some heavy elements' by next to nothing, and Bi's in Bi₂Se₃ by over half.", "The gradients are those of the magnetic state, whose order, uneven filling of the orbitals or slight distortion can give a site a gradient or an asymmetry that the structure's symmetry forbids. Where it makes a site's atoms differ, the largest is given. An NQR line leaves out the hyperfine field of that order, which would split it.", "The remaining notes are on the crystal's structure and ground state.", "A real form can lie above another if it is made at high pressure or temperature. DFT can also misrank two forms, as r²SCAN puts rutile above anatase, and hcp Co above bcc.", "r²SCAN+rVV10 can give a metal moments that are too large, or that the real one lacks, and can choose the wrong order."], "caution": "Some of these results are doubtful; see the notes after them.", "structure": {"cell": {"a": 8.257, "b": 6.297, "c": 7.77, "beta": 115.24}, "sites": [["Co", "4e", 0.1028, 0.1518, 0.0594], ["Ta", "4e", 0.0154, 0.525, 0.8114], ["Te", "4e", 0.2276, 0.7442, 0.6453], ["Te", "4e", 0.3103, 0.25, 0.9055]], "relaxed_in": "r²SCAN+rVV10", "starting_structure": "a measured one from the Crystallography Open Database"}, "values": {"sites": {"Co": {"Vzz_1e21_V_per_m2": 3.48, "asymmetry": 0.94, "Vzz_axis": "at 68° to its shortest bond (to Co)", "isotope": "59Co", "quadrupole_coupling_size_MHz": 35.4, "highest_NQR_line_MHz": 6.86}, "Ta": {"Vzz_1e21_V_per_m2": 23.6, "asymmetry": 0.6, "isotope": "181Ta", "quadrupole_coupling_size_MHz": 1811, "highest_NQR_line_MHz": 373}, "Te1": {"Vzz_1e21_V_per_m2": 18.6, "asymmetry": 0.49}, "Te2": {"Vzz_1e21_V_per_m2": 13.7, "asymmetry": 0.62}}}, "ground_state": {"method": "r²SCAN+rVV10", "program": "dft", "energy_above_hull_meV_per_atom": 83, "magnetic_order": "antiferromagnetic"}, "notes_on_the_results": {"notes": ["By Löwdin's projections, Co's d orbitals hold 7.93 electrons, and dxy + dx²−y² − (dxz + dyz)/2 − dz² is +0.05, with z along the axis of Vzz. These counts move charge from anions to cations, so they compare only between sites with like neighbours, and to about 0.03 electron. A positive imbalance makes Vzz more positive, but uneven p orbitals, which aren't counted, often outweigh it.", "At Ta, Te1 and Te2, a coarser mesh of k-points may change the gradient by up to a quarter, or by 0.04 × 10²¹ V/m² where it is small.", "Where the asymmetry is near 1, Vzz's sign and axis say little.", "The remaining notes are on the crystal's structure and ground state.", "The crystal lies 83 meV per atom above another structure of this formula, one from Alexandria in space group P3m1.", "Against the structure on which the magnetic orders were first compared, the lowest one's relaxation strains the crystal by up to 1.5% and shifts atoms by up to 0.06 Å."]}, "run_times": {"this_property": ["r²SCAN+rVV10 single point with electric field gradients, 2 runs (16 atoms, spin-polarised): 4.5 min (240 k-points) and 6.8 min (560 k-points) on 16 vCPUs (AMD EPYC).", "r²SCAN+rVV10 single point (16 atoms, 256 k-points, spin-polarised): 3.1 min on 16 vCPUs (AMD EPYC).", "Together these used 3.8 vCPU-hours."]}}